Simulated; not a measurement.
{"formula": "Rb2K2RhO4", "space_group": "C2/m", "property": "altermagnetism and spin splitting", "method": {"name": "r²SCAN", "program": "dft", "known_error": "Its classing of a given order agreed with a second analysis for all 137 antiferromagnets in our tests, so it is as sure as the calculated order and structure."}, "notes": ["These values belong to the calculated collinear order, which may well not be the real one, and another order would have others.", "In the calculated order, spins are opposed in half of the Rh–Rh pairs at 5.55 Å and in half at 6.38 Å. The real crystal's pattern can be another.", "The remaining notes are on the crystal's structure and ground state.", "r²SCAN can choose the wrong magnetic order, or give one to a crystal that really has none."], "caution": "The crystal's structure or ground state is in some doubt; see the notes after the results.", "values": {"is_altermagnet": false, "largest_spin_moment_within_a_sphere_μB": 1.34}, "structure": {"cell": {"a": 9.072, "b": 6.382, "c": 6.383, "beta": 103.23}, "sites": [["Rb", "4i", 0.1898, 0, 0.5879], ["K", "4i", 0.3726, 0, 0.1241], ["Rh", "2a", 0, 0, 0], ["O", "8j", 0.1008, 0.2114, 0.1928]], "relaxed_in": "r²SCAN", "starting_structure": "a calculated one, made by putting other elements into a structure from the Materials Project or the Crystallography Open Database and relaxing it with the learned potential PET-OMat"}, "ground_state": {"method": "r²SCAN", "program": "dft", "energy_above_hull_meV_per_atom": 0, "magnetic_order": "antiferromagnetic"}, "notes_on_the_results": {"notes": ["It isn't an altermagnet, since a translation takes one spin's atoms to the other's, which makes the two spins' bands the same at every k-point. None of the orders that were searched is one.", "The remaining notes are on the crystal's structure and ground state.", "Without a U, the gap in r²SCAN of a compound with moments on an open d shell can be several times too narrow.", "The ground state leaves out spin–orbit coupling, which is strong on Rh, and can change or remove the moments, and with them the order and any gap."]}}